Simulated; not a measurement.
{"formula": "VW4O12", "space_group": "Fmmm", "property": "band gap", "method": {"name": "HSE06, without phonons or spin–orbit coupling", "program": "dft", "known_error": "In our tests HSE06 left no gap in two magnets that are measured to have one of about 1 eV or more."}, "notes": ["The calculation keeps the crystal's symmetry, so it could miss a gap that needs orbitals or charges to order, or atoms to pair.", "Spin–orbit coupling, which is left out, can open a gap in a partly filled 4d or 5d shell.", "An atomic sphere holds only a third to three quarters of a 4d or 5d ion's spin.", "The remaining notes are on the crystal's structure and ground state.", "The magnetic orders were compared without spin–orbit coupling, which is strong on W, and can change which is lowest.", "r²SCAN+U can choose the wrong magnetic order, or give one to a crystal that really has none.", "With a U, an order of the d orbitals can distort a crystal far more than it really does."], "caution": "The crystal's structure or ground state is in some doubt; see the notes after the results.", "structure": {"cell": {"a": 7.252, "b": 10.361, "c": 11.047}, "sites": [["V", "4a", 0, 0, 0], ["W", "8d", 0.25, 0, 0.25], ["W", "8e", 0.25, 0.25, 0], ["O", "8h", 0, 0.3063, 0], ["O", "8i", 0, 0, 0.2993], ["O", "32p", 0.1804, 0.1213, 0.1158]], "relaxed_in": "r²SCAN+U (U = 1 eV on V and 3 eV on W)", "starting_structure": "a calculated one from the Alexandria database"}, "values": {"band_gap_eV": 0.0, "sizes_of_the_largest_moments_within_atomic_spheres_μB": {"V": 1.84, "W": 0.48}}, "ground_state": {"method": "r²SCAN+U", "program": "dft", "energy_above_hull_meV_per_atom": 98, "band_gap_eV": 0.0, "band_gap_with_spin_orbit_eV": 0.0, "magnetic_order": "antiferromagnetic", "kind_of_order_is_decided_in_this_method": false}, "notes_on_the_results": {"notes": ["The remaining notes are on the crystal's structure and ground state.", "The crystal's relaxation began in space group I4/mmm with 17 atoms in the primitive cell, and didn't keep that symmetry.", "The magnetic order is undecided, since the lowest states are too close to rank with confidence.", "The crystal comes out as a metal with its U, which suits insulators: a U favours moments, and an order of charges or orbitals that would open a gap can be missed."]}, "run_times": {"this_property": ["HSE06 single point with band energies, 2 runs (34 atoms, 48 k-points, bands at 7 k-points, spin-polarised): 8.4 to 9.0 min each on 32 vCPUs (AMD EPYC).", "PBEsol+U single point, 2 runs (34 atoms, 8 k-points, spin-polarised): 18 to 20 s each on 4 vCPUs (AMD EPYC).", "PBEsol+U search for the lowest filling of the orbitals (34 atoms, 8 k-points, spin-polarised, light settings): 53 s on 4 vCPUs (AMD EPYC).", "Together these used 9.4 vCPU-hours."]}}